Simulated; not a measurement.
{"formula": "Rh3B", "space_group": "Imm2", "property": "Bader charges", "method": {"name": "r²SCAN, with Bader's analysis of the density", "program": "our DFT code", "known_error": "In our tests on over 100 crystals, our DFT code's and VASP's mean charges of an element differed by 0.01 e in the median, and by about 0.3 e at most, in perchlorates, where our DFT code's match a calculation with all the electrons."}, "notes": ["Sites are numbered by element in the order of the structure's list, and are given only where an element's atoms differ by 0.05 e or more.", "A Bader charge is not an oxidation state: in a salt it's usually smaller, and in an alloy it also counts how the atoms share the space.", "Our own script averages the atoms' charges, and gives any maximum of the density on a bond between two like atoms of a non-metal or metalloid to those atoms.", "Electrons between the atoms, as in an electride, count as an atom's unless the density has a maximum there."], "caution": "The crystal's structure or ground state is in some doubt; see the notes after the results.", "values": {"mean_charges_e": {"Rh": -0.08, "B": 0.25}, "charges_of_unlike_sites_e": {"Rh1": -0.13, "Rh2": -0.06}, "mean_basin_volumes_Å3": {"Rh": 14.2, "B": 6.1}}, "structure": {"cell": {"a": 2.773, "b": 7.572, "c": 4.638}, "sites": [["Rh", "2a", 0, 0, 0], ["Rh", "4d", 0, 0.1865, 0.4869], ["B", "2b", 0, 0.5, 0.1591]], "relaxed_in": "r²SCAN", "starting_structure": "a calculated one from the Alexandria database"}, "ground_state": {"method": "r²SCAN", "program": "our DFT code", "energy_above_hull_meV_per_atom": 62, "magnetic_order": "ferromagnetic", "kind_of_order_is_decided_in_this_method": false}, "notes_on_the_results": {"notes": ["The remaining notes are on the crystal's structure and ground state.", "Another structure of this formula, one built by analogy with a form of Co₃B, in space group Pnma, lies 27 meV per atom below the crystal.", "The magnetic order is undecided, since the lowest states are too close to rank with confidence. DFT often gives a metal weak moments that the real one lacks, so this one's may not be real."]}, "run_times": {"this_property": ["Our DFT code, r²SCAN single point with Bader charges (4 atoms, 4,320 k-points, spin-polarised): 50 s on 16 vCPUs (Intel Xeon)."]}}